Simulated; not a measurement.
{"material": "amorphous Si₆₂Al₃₈ oxynitride with 10% N", "nominal_atomic_percent": {"Al": 13.95, "N": 6.33, "O": 56.96, "Si": 22.76}, "how_its_cells_were_made": "The learned potential PET-MAD-S 1.6 cooled 6 melts of about 99 atoms (starting temperature 4000 to 4400 K) at 87 to 97 K/ps, with its pressure corrected to DFT's, to 45% of their starting temperature, and then to 300 K in a few ps. VASP, in r²SCAN+rVV10 without spin, then relaxed each glass's atoms and volume at 0 K. Springs kept the hot anions from pairing. So fast a quench leaves more disorder than a real glass has, and the composition may really crystallise or unmix.", "cell": "Number 6 of 6. One cell's values scatter about the glass's.", "atoms_in_the_cell": {"Al": 14, "N": 6, "O": 58, "Si": 23}, "structure": {"method": "A learned potential's quench, last relaxed in r²SCAN+rVV10 by our DFT code.", "cubic_cell_side_angstrom": 10.821, "positions_angstrom": {"Al": [[7.16, 3.46, 6.77], [7.53, 2.14, 9.89], [8.11, 7.68, 10.4], [1.08, 5.88, 9.42], [1.94, 7.39, 7.0], [4.08, 3.82, 5.48], [6.92, 9.95, 8.53], [3.46, 0.52, 9.38], [1.49, 5.29, 1.32], [9.81, 2.78, 0.26], [6.05, 10.29, 0.18], [3.47, 10.49, 1.67], [10.24, 1.29, 4.16], [7.8, 3.44, 3.69]], "N": [[3.1, 5.31, 2.34], [1.71, 4.48, 10.43], [6.49, 8.72, 10.08], [5.75, 9.64, 7.13], [2.71, 2.72, 1.53], [10.23, 0.14, 5.66]], "O": [[9.52, 4.44, 0.38], [3.42, 8.09, 6.47], [4.54, 0.68, 2.59], [6.99, 10.53, 1.61], [6.86, 1.88, 3.12], [8.89, 6.67, 6.37], [5.2, 0.96, 5.14], [0.41, 4.53, 2.46], [1.26, 9.66, 4.29], [3.17, 8.97, 2.42], [4.48, 1.35, 8.24], [7.54, 7.25, 4.04], [9.53, 3.08, 4.03], [0.51, 2.17, 0.74], [4.45, 3.06, 3.73], [3.77, 5.39, 4.97], [8.51, 10.39, 7.91], [0.63, 8.47, 6.6], [7.06, 3.83, 5.13], [4.67, 3.75, 9.47], [0.51, 8.34, 2.22], [2.89, 9.86, 8.74], [5.01, 7.25, 8.35], [1.74, 5.59, 7.22], [1.3, 9.11, 10.67], [8.81, 2.11, 6.85], [9.3, 2.5, 9.36], [5.36, 6.08, 10.61], [2.19, 7.22, 3.96], [5.09, 3.82, 1.26], [7.68, 4.37, 2.3], [7.82, 6.47, 0.76], [0.68, 4.38, 5.15], [8.0, 6.89, 8.83], [0.75, 6.64, 0.33], [6.8, 0.52, 9.77], [6.75, 2.65, 8.35], [1.94, 7.37, 8.83], [7.52, 0.3, 5.62], [0.93, 1.83, 3.54], [4.33, 10.76, 0.1], [8.32, 1.86, 0.76], [9.21, 0.66, 2.91], [5.25, 3.59, 6.82], [2.33, 1.77, 9.73], [5.83, 7.21, 5.93], [2.69, 3.22, 6.33], [10.38, 5.89, 8.6], [9.76, 8.44, 4.66], [5.92, 9.35, 4.42], [1.84, 0.2, 1.66], [9.58, 8.46, 0.08], [3.79, 8.1, 10.52], [4.93, 7.09, 3.42], [0.32, 3.36, 7.54], [8.57, 4.42, 7.6], [7.07, 4.01, 10.56], [9.59, 5.75, 4.05]], "Si": [[7.88, 0.91, 2.09], [6.05, 10.42, 5.64], [8.09, 4.93, 0.88], [3.79, 3.8, 2.23], [8.84, 0.39, 6.57], [5.19, 7.54, 9.91], [0.08, 9.37, 5.39], [3.51, 6.3, 3.67], [4.93, 8.1, 6.97], [1.42, 4.16, 6.55], [2.49, 8.65, 9.69], [8.96, 7.05, 4.79], [1.48, 1.67, 2.07], [5.25, 1.56, 3.64], [1.81, 8.61, 3.18], [5.08, 2.78, 8.24], [9.62, 3.12, 7.87], [5.47, 4.5, 10.67], [10.53, 4.46, 3.88], [6.05, 7.71, 4.41], [9.0, 6.11, 7.87], [0.23, 8.19, 0.64], [1.99, 2.9, 10.77]]}}, "density": {"method": "The volume that VASP's r²SCAN+rVV10 gave after the learned potential's quench.", "known_error": "It was 4% from the measured density (root mean square) in 45 oxide glasses and dense films.", "g_per_cm3": 2.67}, "thermal_conductivity": {"method": "Calculated by the harmonic theory of Allen and Feldman, in r²SCAN+rVV10 without spin, by our plane-wave PAW DFT code. That relaxed the cell's atoms again at its volume, to 0.003 eV/Å, and found its force constants by perturbation theory, at 500 eV and Γ. They were interpolated to 4×4×4 wavevectors, with the long-ranged forces of the Born charges. A mode's diffusivity sums its couplings to the others by the heat flux, and we gave that sum's delta function a Gaussian's standard deviation of 1.5 meV, which is four spacings of the lower half of the modes. The modes have Bose–Einstein statistics, and the structure is frozen at every temperature. Anharmonicity, the long free paths of sound waves, any electrons' heat and a film's interfaces are left out.", "known_error": "It usually reads low, and it failed its check on films. For about 55 bulk oxide glasses at room temperature, it gave a median 0.8 of the measured value, and 0.65 to 1.1 for eight in ten. About a quarter of those were measured as diffusivities, which we multiplied by our own heat capacities. For 19 oxide and nitride films the median was 0.8 too, but that range was 0.5 to 1.6, and it predicted the changes between one laboratory's films no better than assuming none. In–Zn and In–Ga–Zn oxides read 0.45 to 0.75, and no oxide of Hf or Zr could be checked. Other temperatures are nearly unchecked, and the cold values can be much lower still, as Si₃N₄'s was at 100 K.", "at_300_k_w_per_m_k": 1.06, "along_x_y_and_z_at_300_k_w_per_m_k": [1.09, 0.997, 1.08], "by_temperature_w_per_m_k": {"100 K": 0.469, "150 K": 0.69, "200 K": 0.851, "250 K": 0.969, "300 K": 1.06, "400 K": 1.18, "500 K": 1.25, "600 K": 1.3}}, "dielectric_response": {"method": "Perturbation theory in r²SCAN+rVV10 by our DFT code, on a shifted 2×2×2 mesh, with the ions' part from the harmonic modes at Γ. One soft mode can dominate that part in a cell.", "known_error": "These weren't themselves checked against measurements. In 356 oxide cells both constants were a median 2% above those of a method in VASP, whose static constant erred by about 25% against measured oxides. That one was 1.6 to 1.8 times too high for five of nine films with much La or Zr, and only 0.4 to 0.6 of the four highest measured constants, those of Nb₂O₅, SrTa₂O₆, LaLuO₃ and a bismuth borate.", "electronic_dielectric_constant": 2.57, "static_dielectric_constant": 5.87, "mean_born_charges_e": {"Al": 2.74, "N": -2.01, "O": -1.71, "Si": 3.18}}, "run_times": ["r²SCAN+rVV10 relaxation, perturbation theory with a field and Allen–Feldman sums in our DFT code (101 atoms): 387 s on 16 vCPUs (AMD EPYC)."]}